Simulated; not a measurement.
{"formula": "BaRhO3", "space_group": "P6_3/mmc", "property": "orbital make-up of the electronic states", "method": {"name": "r²SCAN, with Löwdin's projections of the states", "program": "our DFT code", "known_error": "In our tests on 61 crystals, our DFT code and VASP agreed within 0.05 eV on a centre and 1 point on a share nine times in ten, but another choice of orbitals often changes a share by 10 to 60% of itself, and typically moves a centre by 0.1 eV, or by 0.3 for an early metal's d and 0.7 for a metal's p."}, "notes": ["Our DFT code projects the states on free atoms' orbitals, made orthogonal by Löwdin's method, and our own script averages over energy, so counts and shares are approximate.", "A shell's centre is the mean energy of the middle 80% of its filled states, over all its element's atoms, and its marks are the means around their 10% and 90% points. Its count includes its share of the bonds, so a formally empty shell has one too.", "What a shell has below the lowest energy that is counted, as in the 2s bands of N, O and F, is left out, so its count can be short.", "Energies are from the Fermi level, and states are counted down to −12 eV, or −17 for Ba 5p. A shell may have gaps between its marks, so its centre is a mean and needn't be a level. Weight in a distant band can pull a mark far out, and the centre too.", "Densities of states are of both spins, and are converged to about 5%, except beside narrow peaks and in dips. Those at the Fermi level are averaged over about 0.1 eV, so beside a steep edge they take in its tail.", "The rest of the states lies in shells that aren't named, such as most elements' outer s, or in no orbital, as between the atoms. Most metals' empty p shells aren't projected on, so their neighbours' counts and shares take in part of that weight.", "The empty d shell of Ba is projected on for the shares, and not for the counts.", "The d shell of Ba is wide enough to take in part of the neighbours' states, so its weight at the Fermi level can be too high.", "These states are calculated without spin–orbit coupling, which would split Ba 5p.", "The remaining notes are on the crystal's structure and ground state.", "A real form can lie above another if it is made at high pressure or temperature. DFT can also misrank two forms, as r²SCAN puts rutile above anatase, and hcp Co above bcc.", "Without a U, r²SCAN can turn an insulating oxide or halide with moments into a metal.", "r²SCAN can give a metal moments that are too large, or that the real one lacks, and can choose the wrong order."], "caution": "The crystal's structure or ground state is in some doubt; see the notes after the results.", "values": {"filled_shells": {"Ba 5p": {"electrons_per_atom": 5.9, "centre_eV": -11.87, "lower_mark_eV": -12.3, "upper_mark_eV": -10.7}, "Rh 4d": {"electrons_per_atom": 7.0, "centre_eV": -3.84, "lower_mark_eV": -6.7, "upper_mark_eV": -0.5}, "O 2p": {"electrons_per_atom": 5.0, "centre_eV": -3.62, "lower_mark_eV": -6.4, "upper_mark_eV": -1.1}}, "states_at_the_fermi_level_per_eV_per_atom": 0.49, "mean_states_per_eV_per_atom_in_ranges_from_the_fermi_level": {"−1.5 to 0 eV": 0.55, "−0.3 to 0 eV": 0.42, "0 to 0.3 eV": 0.47, "0 to 1.5 eV": 0.22}, "shares_at_the_fermi_level_percent": {"Rh 4d": 55, "O 2p": 39, "Ba 5d": 3, "the rest": 2}, "states_at_the_fermi_level_per_eV_per_atom_of_its_element": {"Ba 5d": 0.085, "Rh 4d": 1.34, "O 2p": 0.32}}, "structure": {"cell": {"a": 5.747, "c": 9.636}, "sites": [["Ba", "2a", 0, 0, 0], ["Ba", "2c", "1/3", "2/3", 0.25], ["Rh", "4f", "1/3", "2/3", 0.6138], ["O", "6g", 0.5, 0, 0], ["O", "6h", 0.8177, 0.6354, 0.25]], "relaxed_in": "r²SCAN", "starting_structure": "a measured one from the Crystallography Open Database"}, "ground_state": {"method": "r²SCAN", "program": "our DFT code", "energy_above_hull_meV_per_atom": 15, "magnetic_order": "ferromagnetic"}, "notes_on_the_results": {"notes": ["Within 1.5 eV of the Fermi level the density of states, per eV and atom and averaged over about 0.1 eV, is highest (0.80) at −0.70 eV. It stays above half of that from −1.48 to −0.28 eV. Unaveraged, it is under 0.002, as in a gap or a very light band, from about +0.68 to +1.03 eV.", "The remaining notes are on the crystal's structure and ground state.", "The crystal lies 15 meV per atom above another structure of this formula, one from our own calculations in space group Pnma.", "The Rh ions lie on a symmetry axis and, by a rough count from the net moment, may have their d level partly filled. Uniform strains that split it led to no clearly lower state, but no run started from a Jahn–Teller distortion that alternates from ion to ion. So r²SCAN could have missed a gap that needs such a distortion, or an order of the orbitals or charges.", "The ground state leaves out spin–orbit coupling, which is strong on Rh, and can change or remove the moments, and with them the order and any gap."]}, "run_times": {"this_property": ["Our DFT code, r²SCAN single point with density of states, 2 runs (20 atoms, 196 k-points, 1,183-point k-mesh for the density of states, spin-polarised): 41 to 47 s each on 16 vCPUs (AMD EPYC).", "Of these, the runs added for the analysis of the shells (methods run: r²SCAN) used 13 vCPU-minutes.", "Of these, the runs added for the analysis of the Fermi level (methods run: r²SCAN) used 11 vCPU-minutes.", "A calculation may also rest on runs that weren't added for it."]}}